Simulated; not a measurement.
{"formula": "LaIr2Si", "space_group": "I4_1/amd", "property": "Mössbauer parameters", "of": {"nucleus": "193Ir"}, "method": {"name": "r²SCAN", "program": "dft", "known_error": "These runs use's own PAW data, which differ from the ground state's."}, "notes": ["Spin–orbit coupling is left out, which can move the gradients at and beside Ir. In our tests it moved some heavy elements' by next to nothing, and Bi's in Bi₂Se₃ by over half.", "Where the asymmetry is near 1, the signs and Vzz's axis say little."], "values": {"sites": {"Ir1": {"isomer_shift_mm_per_s": 0.06, "quadrupole_splitting_mm_per_s": 2.02, "Vzz_1e21_V_per_m2": 13.1, "asymmetry": 0, "Vzz_axis": "along c"}, "Ir2": {"isomer_shift_mm_per_s": -0.01, "quadrupole_splitting_mm_per_s": 1.54, "Vzz_1e21_V_per_m2": 9.98, "asymmetry": 0, "Vzz_axis": "along c"}, "Ir3": {"isomer_shift_mm_per_s": 1.99, "quadrupole_splitting_mm_per_s": 4.45, "Vzz_1e21_V_per_m2": 25.1, "asymmetry": 0.99}}, "mean_isomer_shift_mm_per_s": 1.01}, "structure": {"origin_choice": 2, "cell": {"a": 4.142, "c": 35.39}, "sites": [["La", "8e", 0, 0.25, 0.0496], ["Ir", "4a", 0, 0.75, 0.125], ["Ir", "4b", 0, 0.25, 0.375], ["Ir", "8e", 0, 0.25, 0.228], ["Si", "8e", 0, 0.25, 0.1605]], "relaxed_in": "r²SCAN", "starting_structure": "a calculated one, made by putting other elements into a structure from the Materials Project or the Crystallography Open Database and relaxing it with the learned potential PET-OMat"}, "ground_state": {"method": "r²SCAN", "program": "dft", "energy_above_hull_meV_per_atom": 0, "magnetic_order": "none"}, "notes_on_the_results": {"notes": ["The parameters are for atoms at rest. Velocities are for the γ ray of 73 keV. The splitting has the sign of eQVzz, for the ground level's tabulated quadrupole moment Q of +751 mb (Stone, IAEA, INDC(NDS)-0833, 2021). A site's number counts its element's sites in the structure's order.", "At Ir3 the asymmetry is so near 1 that the quadrupole splitting and Vzz have no sign.", "By Löwdin's projections in the DFT code, Ir1's d orbitals hold 8.09 electrons, and dxy + dx²−y² − (dxz + dyz)/2 − dz² is −0.20, with z along the axis of Vzz; Ir2's d orbitals hold 8.09 electrons, and dxy + dx²−y² − (dxz + dyz)/2 − dz² is −0.21, with z along the axis of Vzz; Ir3's d orbitals hold 8.11 electrons, and dxy + dx²−y² − (dxz + dyz)/2 − dz² is +0.19, with z along the axis of Vzz. These counts move charge from anions to cations, so they compare only between sites with like neighbours, and to about 0.03 electron. A positive imbalance makes Vzz more positive, but uneven p orbitals, which aren't counted, often outweigh it.", "The isomer shift is against Ir metal, from the density at the nucleus by a straight line that is fitted to the measured shifts of 7 sites. So few sites make the known error itself unsure, and five of them are complex ions, which we calculated in salts of our own choice."]}, "run_times": {"this_property": ["r²SCAN single point with electric field gradients (16 atoms, 675 k-points): 2.6 min on 4 vCPUs (Intel Xeon).", "r²SCAN single point with electric field gradients on a coarser k-mesh as a check (16 atoms, 288 k-points): 28 s on 4 vCPUs (Intel Xeon).", "r²SCAN single point (16 atoms, 288 k-points): 52 s on 4 vCPUs (Intel Xeon).", "Together these used 16 vCPU-minutes."]}}